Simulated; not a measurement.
{"formula": "Cs2KMnF6", "space_group": "I4/mmm", "property": "band gap and magnetic moments under pressure", "method": {"name": "r²SCAN+U (U = 1.7 eV on Mn), from cells of slightly less and more volume with the shape and atoms relaxed, at 0 K", "program": "dft", "known_error": "In our tests of r²SCAN on nine mostly stiff crystals without moments, the gap's dE/d ln V was on average 1.0 eV from the measured one and its dE/dP 7 meV per GPa, though a soft crystal's error per GPa can be many times that, and those tests say nothing of a magnet's slopes."}, "notes": ["The remaining notes are on the crystal's structure and ground state.", "In our tests on five chlorides and bromides, the gap in r²SCAN with a U was up to 1.5 eV too narrow. We have tested no fluoride, whose gap may be several eV too narrow.", "r²SCAN+U can choose the wrong magnetic order, or give one to a crystal that really has none.", "With a U, an order of the d orbitals can distort a crystal far more than it really does."], "caution": "Some of these results are doubtful; see the notes after them.", "values": {"gap_slope_with_pressure_meV_per_GPa": -18.6, "gap_slope_with_log_volume_eV": 0.73, "least_direct_gap_slope_with_log_volume_eV": 0.58, "log_moment_slope_with_log_volume": 0.04, "hydrostatic_bulk_modulus_GPa": 39.1}, "structure": {"cell": {"a": 6.293, "c": 9.332}, "sites": [["Cs", "4d", 0, 0.5, 0.25], ["K", "2a", 0, 0, 0], ["Mn", "2b", 0, 0, 0.5], ["F", "4e", 0, 0, 0.2743], ["F", "8h", 0.2893, 0.2893, 0]], "relaxed_in": "r²SCAN+U (U = 1.7 eV on Mn)", "starting_structure": "a calculated one from the Materials Project"}, "ground_state": {"method": "r²SCAN+U", "program": "dft", "energy_above_hull_meV_per_atom": 0, "band_gap_eV": 1.74, "magnetic_order": "ferromagnetic", "kind_of_order_is_decided_in_this_method": false}, "notes_on_the_results": {"notes": ["With 2% less and more volume (steps of 0.02 in ln V), and the shape and atoms relaxed, in the same magnetic order, the pressure changes by +0.83 and −0.74 GPa, which is a bulk modulus of 39.1 GPa. Each 1% of volume changes a by 0.33% and c by 0.35%.", "The r²SCAN+U gap changes by −15 meV when squeezed and by +15 meV when stretched, so dE/d ln V is 0.73 eV and dE/dP is −18.6 meV per GPa.", "The least direct gap changes by −12 meV when squeezed and by +12 meV when stretched, so its dE/d ln V is 0.58 eV and its dE/dP is −14.9 meV per GPa.", "The integral of the spin density's size, which is 0.42 μB per atom, changes by −0.08% when squeezed and by +0.08% when stretched, so d ln m/d ln V is 0.04. The net moment doesn't change.", "A slope of under 1 eV in the volume is within the method's error, so even its sign is unsure.", "The remaining notes are on the crystal's structure and ground state.", "The crystal's relaxation began in space group Fm-3m with 10 atoms in the primitive cell, and didn't keep that symmetry.", "The magnetic order is undecided, since the lowest states are too close to rank with confidence."]}, "run_times": {"this_property": ["r²SCAN+U relaxation in a fixed cell, 3 runs (10 atoms, 200 k-points, spin-polarised): from 11 s (1 step) to 18 s (4 steps) on 16 vCPUs, summing to 42 s.", "r²SCAN+U relaxation in a fixed cell, 2 runs (10 atoms, 200 k-points, spin-polarised): 11 s (2 steps) and 11 s (1 step) on 16 vCPUs (AMD EPYC).", "r²SCAN+U single point with band energies, 3 runs (10 atoms, 200 k-points, bands at 39 k-points, spin-polarised): 8 to 10 s each on 16 vCPUs (AMD EPYC), summing to 27 s.", "Together these used 24 vCPU-minutes."]}}